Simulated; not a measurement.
{"formula": "Rb2Sb4S7", "space_group": "P2_1/c", "property": "band gap", "method": {"name": "HSE06, without phonons or spin–orbit coupling, but for the values that name the coupling", "program": "dft", "known_error": "In our tests on 150 semiconductors to which it gave 1 to 4 eV, HSE06 missed the measured gap by 0.3 eV on average, and was up to about 1 eV too narrow in ionic ones."}, "notes": ["The change that spin–orbit coupling makes to the gap is from HSE06 made self-consistent with it.", "Coordinates of k are in the reciprocal axes of the conventional cell.", "The remaining notes are on the crystal's structure and ground state.", "A real form can lie above another if it is made at high pressure or temperature. DFT can also misrank two forms, as r²SCAN puts rutile above anatase, and hcp Co above bcc."], "caution": "The crystal's structure or ground state is in some doubt; see the notes after the results.", "structure": {"cell": {"a": 7.079, "b": 12.321, "c": 10.706, "beta": 128.38}, "sites": [["Rb", "4e", 0.1465, 0.0637, 0.3509], ["Sb", "4e", 0.3296, 0.1549, 0.0511], ["Sb", "4e", 0.4063, 0.6362, 0.6522], ["S", "2a", 0, 0, 0], ["S", "4e", 0.1723, 0.2284, 0.6494], ["S", "4e", 0.3188, 0.7003, 0.8261], ["S", "4e", 0.382, 0.5375, 0.2168]], "relaxed_in": "r²SCAN+rVV10", "starting_structure": "a measured one from the Crystallography Open Database"}, "values": {"band_gap_eV": 1.86, "gap_type": "indirect", "valence_top_at": "Γ", "conduction_bottom_at": "zone-boundary point k = (0.5, 0, 0)", "least_direct_gap_eV": 1.95, "least_direct_gap_at": "zone-boundary point k = (0.5, 0, 0)", "band_gap_with_spin_orbit_eV": 1.84, "least_direct_gap_with_spin_orbit_eV": 1.92}, "ground_state": {"method": "r²SCAN+rVV10", "program": "dft", "energy_above_hull_meV_per_atom": 6, "band_gap_eV": 1.46, "band_gap_with_spin_orbit_eV": 1.43, "magnetic_order": "none"}, "notes_on_the_results": {"notes": ["The remaining notes are on the crystal's structure and ground state.", "The crystal lies 6 meV per atom above another structure of this formula, one built by analogy with a form of K₂Sb₄S₇, in space group C2/c."]}, "run_times": {"this_property": ["HSE06 single point with band energies (26 atoms, 20 k-points, bands at 7 k-points): 41 s on 32 vCPUs (AMD EPYC).", "HSE06 single point with band energies (26 atoms, 6 k-points, bands at 2 k-points): 20 s on 16 vCPUs (AMD EPYC).", "HSE06+SOC single point with band energies (26 atoms, 6 k-points, bands at 2 k-points): 94 s on 32 vCPUs (AMD EPYC).", "Together these used 77 vCPU-minutes."]}}